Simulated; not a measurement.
{"formula": "La4Sb2AsTe", "space_group": "P2/m", "property": "Mössbauer parameters", "of": {"nucleus": "121Sb"}, "method": {"name": "r²SCAN+rVV10", "program": "dft", "known_error": "In our tests its isomer shifts missed 16 measured ones by 0.5 mm/s on average, and its quadrupole couplings missed 83 measured ones of various elements, three of them Sb's, by 10% in the median."}, "notes": ["The parameters are for atoms at rest. Velocities are for the γ ray of 37.13 keV. The coupling is eQVzz, for the ground level's tabulated quadrupole moment Q of −543 mb (Stone, IAEA, INDC(NDS)-0833, 2021). A site's number counts its element's sites in the structure's order.", "The isomer shift is against InSb, from the density at the nucleus by a straight line that is fitted to the measured shifts of 16 sites. In our tests that line put InSb itself at +0.47 mm/s, and not at zero. How well it ranks similar crystals hasn't been tested.", "Spin–orbit coupling is left out, which can move the gradients at and beside Sb and Te. In our tests it moved some heavy elements' by next to nothing, and Bi's in Bi₂Se₃ by over half."], "structure": {"cell": {"a": 7.848, "b": 4.538, "c": 7.886, "beta": 109.4}, "sites": [["La", "2m", 0.2581, 0, 0.7626], ["La", "2n", 0.2508, 0.5, 0.2394], ["Sb", "1a", 0, 0, 0], ["Sb", "1f", 0, 0.5, 0.5], ["As", "1e", 0.5, 0.5, 0], ["Te", "1g", 0.5, 0, 0.5]], "relaxed_in": "r²SCAN+rVV10", "starting_structure": "a calculated one from the Alexandria database"}, "values": {"sites": {"Sb1": {"isomer_shift_mm_per_s": 1.14, "quadrupole_coupling_mm_per_s": -0.6, "Vzz_1e21_V_per_m2": 1.37, "asymmetry": 0.4, "Vzz_axis": "at 46° to its shortest bond (to La)"}, "Sb2": {"isomer_shift_mm_per_s": 1.09, "quadrupole_coupling_mm_per_s": -0.87, "Vzz_1e21_V_per_m2": 1.98, "asymmetry": 0.11, "Vzz_axis": "at 27° to its shortest bond (to La)"}}, "mean_isomer_shift_mm_per_s": 1.11}, "ground_state": {"method": "r²SCAN+rVV10", "program": "dft", "energy_above_hull_meV_per_atom": 24, "magnetic_order": "none"}, "notes_on_the_results": {"notes": ["By Löwdin's projections, Sb1's valence shell holds 1.51 s and 3.87 p electrons, of which the p orbital along the axis of Vzz holds 1.29 electrons, and the two across it 1.29 each on average; Sb2's valence shell holds 1.56 s and 3.92 p electrons, of which the p orbital along the axis of Vzz holds 1.31 electrons, and the two across it 1.31 each on average. These counts move charge from anions to cations, so they compare only between sites with like neighbours, and to about 0.03 electron. In our tests an imbalance of under 0.2 electron followed the gradient poorly. In a few test crystals an s electron was worth about −19 mm/s of shift, and a p electron +1."]}, "run_times": {"this_property": ["r²SCAN+rVV10 single point with electric field gradients, 2 runs (8 atoms): 24 s (686 k-points) and 42 s (1,458 k-points) on 16 vCPUs (AMD EPYC).", "r²SCAN+rVV10 single point (8 atoms, 336 k-points): 21 s on 16 vCPUs (AMD EPYC).", "Together these used 23 vCPU-minutes."]}}